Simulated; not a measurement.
{"formula": "Ca4AsPO", "space_group": "I4mm", "property": "point defect", "of": {"defect": "S on P's site"}, "method": {"name": "r²SCAN supercell at one k-point, searched from several starting structures in PBEsol, relaxed in VASP, given its energies by single points in our DFT code, corrected for its size, and set against HSE06's band edges", "program": "VASP 6.6.1 for the supercells' structures, with our DFT code for their energies, our DFT code for the band edges and the permittivity, and pydefect 0.10.1 for the correction", "known_error": "Twenty donors' levels were 0.15 eV from measured ones on average, but the seven deeper than 0.1 eV were 0.4 off and the worst 1.4; formation energies were 0.5 eV off for Schottky and Frenkel pairs, nearly all in halides, and a like calculation of neutral oxygen vacancies was 0.8 eV off. All those tests but the oxygen vacancies' had VASP's energies for the supercells, and not our DFT code's. The cells weren't relaxed again in our DFT code, which would usually change the energies only slightly."}, "notes": ["Charges from +1 to −1 were calculated, in a supercell of 49 atoms whose images lie 10.1 Å apart. There, at one mean-value k-point, away from Γ, VASP relaxed ten defect structures with PBEsol, and then, with r²SCAN, the best at each charge that the defect held. A relaxation stops, often at its first step in the second functional, once it is predicted to gain under 4 meV more in the first or 8 meV in the second, and that gain is counted. One that runs out of steps may have up to 50 meV left. The size correction (after Kumagai and Oba) uses a static permittivity of 21 to 24 by axis.", "Only the nearest neighbours are listed, so longer bonds may be left out.", "The remaining notes are on the crystal's structure and ground state.", "The gap in r²SCAN is typically 20 to 30% too narrow, by our tests."], "caution": "Some of these results are doubtful; see the notes after them.", "values": {"host_band_gap_eV": 2.03, "stable_charges": [1, 0], "further_charges_may_be_stable": true, "transition_levels": [{"charges": "+1/0", "above_valence_band_eV": 2.02, "below_conduction_band_eV": 0.01, "kind": "shallow donor"}], "formation_energy_with_fermi_level_at_valence_band_top_eV": {"+1": -1.08, "0": 0.94}, "formation_energy_with_fermi_level_in_mid_gap_eV": -0.06, "growth_for_these_energies": {"favours_the_defect": "most", "chemical_potentials_from_elements_at_0_K_eV": {"S": -4.92, "P": -3.45}, "in_equilibrium_with": ["elemental Ca", "solid Ca₄P₂O from the Materials Project", "solid CaO from the Materials Project", "solid CaS from the Materials Project"]}}, "structure": {"cell": {"a": 4.508, "c": 15.245}, "sites": [["Ca", "2a", 0, 0, 0], ["Ca", "2a", 0, 0, 0.3455], ["Ca", "4b", 0, 0.5, 0.1679], ["As", "2a", 0, 0, 0.8071], ["P", "2a", 0, 0, 0.5342], ["O", "2a", 0, 0, 0.164]], "relaxed_in": "r²SCAN", "starting_structure": "a calculated one from the Alexandria database"}, "ground_state": {"method": "r²SCAN", "program": "our DFT code", "energy_above_hull_meV_per_atom": 1, "magnetic_order": "none"}, "notes_on_the_results": {"notes": ["Aligned by the mean electrostatic potential, HSE06's valence-band top lies 0.26 eV below r²SCAN's, and its conduction-band bottom 0.14 eV above r²SCAN's, whose gap is 1.63 eV with the supercell's settings. Unless it is said below, a deep level stays put while those edges move, so its depth changes by that edge's shift.", "The formation energies and levels are from single points in our DFT code with r²SCAN, at the same k-point, on the structures that VASP relaxed: the perfect cell's and the defect's at a charge of +1. The elements' energies are our DFT code's too, as the chemical potentials are. The structures, the spins, the orbitals that decide which states count and the band masses are VASP's. So are r²SCAN's own gap and band edges above.", "The level (+1/0) is shallow: no deeper state of its electron was found by a search that began in PBEsol, and a hydrogen-like model with a calculated band mass of 0.32 free-electron masses binds it by under 0.01 eV.", "At a charge of +1, it has 9 Ca at 2.87 to 3.40 Å, where P had 9 Ca at 2.88 to 3.23 Å.", "At a charge of −1 the extra electrons spread widely from each of the search's usual starting structures that settled in PBEsol, whose conduction band lies too low. So four distorted starting structures were relaxed again at a k-point where that band lies 0.49 eV higher. None gave a settled structure with those electrons localised in the gap. A DX centre isn't ruled out.", "O₂ is taken as no richer than at 1000 K and 1 bar, and all else is at 0 K. With the Fermi level less than 1.08 eV above the valence-band top its energy is below zero, so it would form until it had pushed the Fermi level back."]}, "run_times": {"this_property": ["Our DFT code, r²SCAN single point (7 atoms, 75 k-points): 5 s on 4 vCPUs (Intel Xeon).", "Our DFT code, HSE06 single point with band energies (7 atoms, 75 k-points, bands at 1 k-point): 16 s on 16 vCPUs (AMD EPYC).", "Our DFT code, r²SCAN single point with band energies (7 atoms, 147 k-points, bands at 4 k-points): 6 s on 4 vCPUs (Intel Xeon).", "Our DFT code, r²SCAN DFPT Γ-point phonons, permittivity and Born charges with their ground state (7 atoms, 100 k-points, 600-point k-mesh for the density and further k-points of its own for the field's response): 45 s on 16 vCPUs (Intel Xeon).", "pydefect, finite-size charge corrections, 9 runs: 2 to 4 s each on 4 vCPUs, summing to 23 s.", "Our DFT code, r²SCAN single point, 2 runs (49 atoms, 1 k-point): 45 s (charged cell) and 48 s on 4 vCPUs (Intel Xeon).", "Its runs, timed or not, include those on the perfect crystal, and any on an element, but not those behind its hull of competing phases."]}}